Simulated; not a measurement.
{"formula": "Ta5Mo4Fe", "space_group": "P4/mmm", "property": "altermagnetism and spin splitting", "method": {"name": "r²SCAN", "program": "dft", "known_error": "Its classing of a given order agreed with a second analysis for all 137 antiferromagnets in our tests, so it is as sure as the calculated order and structure."}, "notes": ["The values leave out spin–orbit coupling.", "The remaining notes are on the crystal's structure and ground state.", "r²SCAN puts the magnetic metals Cr, Fe and Co too low in energy beside many of their compounds, so one that has been made can seem unstable, most of all where that element is among its competing phases.", "r²SCAN can give a metal moments that are too large, or that the real one lacks, and can choose the wrong order."], "caution": "The crystal's structure or ground state is in some doubt; see the notes after the results.", "values": {"is_altermagnet": false, "largest_spin_moment_within_a_sphere_μB": 1.82}, "structure": {"cell": {"a": 3.199, "c": 15.869}, "sites": [["Ta", "1a", 0, 0, 0], ["Ta", "2g", 0, 0, 0.2039], ["Ta", "2g", 0, 0, 0.4051], ["Mo", "2h", 0.5, 0.5, 0.1016], ["Mo", "2h", 0.5, 0.5, 0.3057], ["Fe", "1d", 0.5, 0.5, 0.5]], "relaxed_in": "r²SCAN", "starting_structure": "a calculated one from the Alexandria database"}, "ground_state": {"method": "r²SCAN", "program": "dft", "energy_above_hull_meV_per_atom": 19, "magnetic_order": "antiferromagnetic", "kind_of_order_is_decided_in_this_method": false}, "notes_on_the_results": {"notes": ["In the calculated order, spins are parallel out to 14.31 Å, and opposed in all of the Fe–Fe pairs at 15.87 Å and in none at 15.99 Å. The real crystal's pattern can be another.", "It isn't an altermagnet, since a translation takes one spin's atoms to the other's, which makes the two spins' bands the same at every k-point. None of the orders that were searched is one.", "The remaining notes are on the crystal's structure and ground state.", "The magnetic order is undecided, since the lowest states are too close to rank with confidence."]}}